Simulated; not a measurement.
{"formula": "NdGaO3", "space_group": "Pnma", "property": "lattice thermal conductivity", "of": {"temperature_K": 600}, "method": {"name": "the phonons' Boltzmann equation with three-phonon, four-phonon and isotope scattering, and wave-like tunnelling between branches, on forces from r²SCAN", "program": "Our DFT code, phono3py 4.13 and FourPhonon 1.3, with our own scripts for the force constants", "known_error": "In our test of r²SCAN near 300 K on 7 crystals with such strongly damped phonons, it was typically a factor of 1.4 from the measured value, and mostly too low."}, "notes": ["The conductivity is a mean over directions, for the perfect lattice as it is at 0 K, whether or not that survives to this temperature.", "The force constants were fitted to the forces in 70 randomly displaced supercells, with Born charges found by perturbation theory in our DFT code with r²SCAN.", "The strongest bonds set the cubic forces' share, which says little of a loosely held atom.", "The carriers' medians are weighted by the heat that each mode carries, and that of the free path needn't be the product of the other two. These medians follow whichever modes still carry the heat, so more scattering can raise them.", "Branches are counted from the lowest at each wavevector.", "The phonons' mesh has 315 wavevectors, and a listed mode's share of the heat is that of all its equivalent wavevectors together. The modes nearest Γ also stand for the longer waves that the mesh misses, so their shares, and those of the lowest frequencies, depend on the mesh.", "Tunnelling between branches is in the conductivity, and is left out of the shares of the heat and of the medians.", "The 4f levels of Nd, which scatter phonons and hold heat in a real crystal, are left out.", "Wavevectors q are in the reciprocal axes of the conventional cell.", "Our tests of these vibrations against measurement had no crystal with a partly filled 4f shell in the core.", "The remaining notes are on the crystal's structure and ground state.", "Nd is calculated as trivalent, with its 4f electrons held in the core, so their moment and levels are left out. Its PAW file is pslibrary's, regenerated with an added f projector that was set by agreement with VASP.", "The gap in r²SCAN is usually too narrow, but the 4f levels that are left out, above all Pr's and Tb's, can really lie inside a wide gap, and make the real one narrower still."], "caution": "Some of these results are doubtful; see the notes after them.", "structure": {"cell": {"a": 5.516, "b": 7.721, "c": 5.433}, "sites": [["Nd", "4c", 0.0445, 0.25, 0.4893], ["Ga", "4a", 0, 0, 0], ["O", "4c", 0.4823, 0.25, 0.5802], ["O", "8d", 0.2117, 0.543, 0.7126]], "relaxed_in": "r²SCAN", "starting_structure": "a measured one from the Crystallography Open Database"}, "values": {"conductivity_W_per_m_K": 3.3, "conductivity_by_axis_W_per_m_K": {"a": 2.9, "b": 3.5, "c": 3.6}, "isotopically_pure_conductivity_W_per_m_K": 3.4, "conductivity_in_100_nm_grains_W_per_m_K": 2.7, "conductivity_by_axis_within_one_100_nm_grain_W_per_m_K": {"a": 2.5, "b": 2.9, "c": 2.8}, "frequency_below_which_heat_is_carried_in_100_nm_grains_cm-1": {"50%": 73, "90%": 379}, "percent_of_heat_by_the_lowest_three_branches_in_100_nm_grains": 63, "lattice_thermal_diffusivity_mm2_per_s": 0.99, "isochoric_heat_capacity_MJ_per_m3_K": 3.36, "heat_carriers": {"median_free_path_nm": 18, "median_speed_km_per_s": 3.0, "median_lifetime_ps": 5.9, "percent_of_heat_capacity_that_carries_half_the_heat": 0.52}, "frequency_below_which_heat_is_carried_cm-1": {"50%": 64, "90%": 296}, "percent_of_heat_by_frequency_cm-1": {"0 to 50": 36, "50 to 100": 37, "100 to 150": 6, "150 to 200": 4, "200 to 250": 4, "250 to 300": 2, "300 to 350": 1, "350 to 400": 2, "400 to 450": 1, "450 to 500": 2, "over 500": 3}, "percent_of_heat_by_branch": {"1": 19, "2": 29, "3": 24, "4": 1, "5": 2, "6": 1, "7 to 60": 24}, "modes_that_carry_the_most_heat": [{"branch": 3, "at": "q = (0, 0, 1/9)", "equivalent_wavevectors": 2, "frequency_cm-1": 44, "speed_km_per_s": 6.3, "lifetime_ps": 26, "percent_of_heat": 6.2}, {"branch": 3, "at": "q = (0, 1/5, 1/9)", "equivalent_wavevectors": 4, "frequency_cm-1": 71, "speed_km_per_s": 5.9, "lifetime_ps": 7.6, "percent_of_heat": 3.7}, {"branch": 2, "at": "q = (1/7, 0, 0)", "equivalent_wavevectors": 2, "frequency_cm-1": 34, "speed_km_per_s": 3.8, "lifetime_ps": 27, "percent_of_heat": 3.4}, {"branch": 3, "at": "q = (0, 1/5, 0)", "equivalent_wavevectors": 2, "frequency_cm-1": 53, "speed_km_per_s": 5.9, "lifetime_ps": 9.6, "percent_of_heat": 2.9}, {"branch": 2, "at": "q = (1/7, 0, 1/9)", "equivalent_wavevectors": 4, "frequency_cm-1": 42, "speed_km_per_s": 3.6, "lifetime_ps": 16, "percent_of_heat": 2.9}, {"branch": 2, "at": "q = (0, 0, 1/9)", "equivalent_wavevectors": 2, "frequency_cm-1": 26, "speed_km_per_s": 3.7, "lifetime_ps": 34, "percent_of_heat": 2.8}, {"branch": 2, "at": "q = (0, 1/5, 0)", "equivalent_wavevectors": 2, "frequency_cm-1": 33, "speed_km_per_s": 3.7, "lifetime_ps": 22, "percent_of_heat": 2.7}, {"branch": 3, "at": "q = (1/7, 0, 1/9)", "equivalent_wavevectors": 4, "frequency_cm-1": 64, "speed_km_per_s": 5.4, "lifetime_ps": 6.0, "percent_of_heat": 2.5}], "heat_capacity_weighted_anharmonic_linewidth_percent_of_frequency": 5.6, "cubic_forces_at_classical_thermal_displacements_percent_of_harmonic": 20, "four_phonon_percent_of_heat_carrying_phonons_scattering": 9, "tunnelling_percent_of_conductivity": 22}, "ground_state": {"method": "r²SCAN", "program": "our DFT code", "energy_above_hull_meV_per_atom": 0, "magnetic_order_without_4f_moments": "none"}, "notes_on_the_results": {"notes": ["The conductivity would be 8% higher without four-phonon scattering, and unchanged in the relaxation-time approximation.", "Our own correction for the longest sound waves, which phono3py's mesh samples poorly, gives 13% of the conductivity.", "The grains' walls are taken to scatter every phonon. The conductivity in grains includes 0.73 W/(m K) of tunnelling, which was calculated again with the walls' scattering added to the modes' widths. The values by axis within one grain include tunnelling.", "Tunnelling isn't calculated again for the mean values without four-phonon scattering and with one isotope of each element, but is held at 0.73 W/(m K).", "By the fitted force constants, the lowest optical mode at Γ is 94 cm⁻¹, moving the atoms mostly along b, with 89% of its kinetic energy on Nd; and the lowest mode of the waves that double the cell, at q = (1/2, 0, 1/2), is 70 cm⁻¹, with 83% of its kinetic energy on Nd. A mode can be low because its atoms are heavy, so these shares needn't show which atom is held most loosely.", "At 600 K its phonons are strongly damped. Heat then also shifts their frequencies, which is left out, and can change the value by a third or more.", "A separate calculation of its harmonic spectrum, by frozen waves, found no imaginary mode at its own wavevectors.", "The remaining notes are on the crystal's structure and ground state.", "Learned potentials relaxed some other structures of this formula and put them higher, and DFT didn't calculate them, so one may still be lower."]}, "run_times": {"this_property": ["Drawing of randomly displaced supercells: 2 s on 4 vCPUs (Intel Xeon).", "Our DFT code, r²SCAN single point, 68 runs: from 8 s (80 atoms, 4 k-points) to 31 s (100 atoms, 6 k-points) on 16 vCPUs (AMD EPYC), summing to 16 min.", "Our DFT code, r²SCAN single point, 6 runs (60 atoms, 6 k-points): 23 to 25 s each on 4 vCPUs (AMD EPYC), summing to 2.4 min.", "Our DFT code, r²SCAN DFPT permittivity and Born charges with their ground state (20 atoms, 36 k-points, 144-point k-mesh for the field's response in a reduced basis): 2.4 min on 16 vCPUs (Intel Xeon).", "phono3py and FourPhonon, phonon Boltzmann transport with three-phonon scattering and randomly sampled four-phonon processes, after a fit of force constants to given forces (20 atoms, 315 three-phonon q-points): 4.6 min on 16 vCPUs (AMD EPYC).", "Together these used 6.3 vCPU-hours."]}}